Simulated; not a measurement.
{"material": "amorphous SiO₂/largely crystalline HfO₂ with an oxide layer of 75% Al and 25% B", "family": "dipole layers between amorphous silica and largely crystalline hafnia", "design": {"dopant": "Al", "codopant": "B", "share": 25}, "added_cations_1e14_per_cm2": {"Al": 5.44, "B": 1.81}, "method": "Learned potentials made this structure. NEP89 quenched the two films, and PET-MAD relaxed them, and then, with every mass set to 25 u, melted the middle of the stack at 5000 K, held it at 3200 K for 4.5 ps, cooled it to 1400 K in 9 ps and then to 100 K, and relaxed it. r²SCAN at 500 eV (PAW, Γ point, dipole correction) then relaxed it for up to 12 steps, towards 0.12 eV/Å. Atoms tagged 0 stayed where the potentials put them, and those tagged 2 moved as one body. The undoped stacks' and crystalline oxides' values were calculated beforehand in the DFT code, with the same PAW files. A threshold shift is the vacuum step of a blank, which is the same stack with a layer of HfO₂, less this stack's.", "check_against_measurements": "This method missed its check: for six elements, differences between mean shifts were 0.32 V off, where 0.25 was allowed and predicting no change gives 0.44. That supports a large change's direction, and not its size. The other quantities are unchecked. Measured with Al alone, in other stacks: +40 mV for each 10¹⁴/cm² (Suarez-Segovia et al., IEEE Electron Device Letters), and +0.12 V for 0.56 nm of its oxide (Zheng et al., IEEE Transactions on Electron Devices, 2022). No measured shift was compared for B.", "limits": "There is no silicon channel, gate metal or fixed charge, and the layer was put at the interface by hand. The potentials have no explicit long-range electrostatics. PET-MAD's energies favour large dipoles more than r²SCAN's do, so it probably exaggerates differences between layers. The slab's free faces can set its gap. The melt's height is fixed by an assumed volume for each oxide, which the added thickness mostly repeats.", "note": "This is one small glass. Its step scatters from glass to glass by 0.6 to 1.2 V, depending on the layer, so only the mean of many is a prediction. A state's shares are as the DFT code divides it among the atoms, and another division would give other shares.", "zero_of_the_shifts": "The blank only adds HfO₂ to HfO₂, which should shift nothing, yet its vacuum step lies 0.26 ± 0.05 V from that of the stack with no layer, for an unknown cause. So the zero of these shifts is unsure by about that much, and those from the blank were mostly more negative than the measured ones.", "threshold_shift_of_all_cells_V": {"mean": 0.13, "standard_error": 0.077, "cells": 128, "mean_from_the_stack_with_no_layer": 0.394}, "r2SCAN": {"vacuum_step_hafnia_less_silica_eV": -2.538, "slab_gap_eV": 3.517, "highest_filled_state_shares": {"Si": 0.03, "O": 0.96, "Hf": 0.0, "Al": 0.01, "B": 0.0}, "lowest_empty_state_shares": {"Si": 0.0, "O": 0.4, "Hf": 0.6, "Al": 0.0, "B": 0.0}, "threshold_shift_V": 0.455, "largest_force_left_eV_per_angstrom": 0.075, "dopants": {"Al": {"effective_coordination_number": 4.35, "oxygen_bond_angstrom": 1.819, "share_of_its_oxygens_on_Si": 0.29, "share_of_its_oxygens_on_Hf": 0.79}, "B": {"effective_coordination_number": 2.91, "oxygen_bond_angstrom": 1.37, "share_of_its_oxygens_on_Si": 0.0, "share_of_its_oxygens_on_Hf": 1.0}}, "Si_O_Si_bridges": 41, "oxygens_on_one_Si": 14, "O_O_bonds": 0}, "structure_from_the_learned_potentials": {"cell_angstrom": [10.5, 10.5, 28.0], "elements": "Si Si Si O O Si O Si O O O O O Si O Si O Si O O O Si O O Si O O O O O Si Si Si O Si Si O Si O O O O Si O Si O O O O O Si Si O O O Si Si O O O Si O O Si O O O O O O O O Hf O O O Hf O O O O O O O O O O O Hf Hf O O O O Hf O Hf Hf Hf Hf Hf O O O O Hf O Hf O Hf Hf O O O O Hf O O Hf O Hf Hf Hf O O Hf Hf O Hf Hf O O O O Hf O O O O O O O O O Al O O O O B Al Al Al O O Al O O O B Al O O O", "tags": "10000010011110101010001000001111110011000001101000111111111011110110100012221221221222211111122111212121121212221121112221122111221221211122122111111111111111111111", "positions_angstrom": [[5.235, 5.022, 13.024], [4.351, 6.326, 8.63], [2.448, 8.462, 7.781], [2.838, 4.144, 5.941], [7.627, 9.33, 5.083], [5.653, 1.527, 7.53], [5.184, 0.743, 8.824], [7.677, 0.293, 5.778], [6.146, 0.677, 6.211], [0.588, 4.451, 12.501], [6.397, 5.833, 12.174], [3.838, 6.498, 10.133], [6.679, 8.815, 11.951], [7.079, 5.138, 5.883], [9.031, 7.104, 12.196], [1.261, 4.443, 6.191], [2.181, 4.218, 10.293], [0.442, 7.311, 6.132], [4.704, 9.195, 10.385], [1.574, 8.473, 6.398], [0.241, 3.421, 5.39], [9.214, 2.897, 5.706], [9.495, 2.414, 12.791], [8.537, 1.519, 5.047], [8.112, 7.9, 5.713], [5.745, 7.101, 8.472], [7.882, 7.853, 7.334], [10.353, 6.924, 7.582], [10.246, 3.474, 10.197], [1.499, 9.733, 12.152], [0.134, 7.45, 9.076], [9.673, 10.203, 10.162], [8.993, 2.491, 14.365], [0.231, 6.02, 9.836], [7.291, 6.694, 8.323], [4.309, 4.074, 6.619], [5.28, 3.391, 12.986], [7.923, 6.109, 11.503], [3.362, 9.729, 8.129], [4.557, 2.524, 6.932], [8.149, 4.062, 5.322], [8.451, 0.153, 7.195], [8.473, 1.536, 8.064], [9.645, 8.658, 9.58], [4.057, 10.321, 9.455], [7.405, 5.312, 7.475], [1.527, 8.267, 9.095], [3.285, 7.091, 7.695], [7.002, 2.208, 8.134], [9.685, 7.836, 5.279], [7.73, 9.944, 12.458], [9.794, 3.662, 11.754], [7.812, 6.461, 9.87], [4.232, 7.785, 12.45], [0.588, 0.439, 10.145], [1.758, 0.582, 11.287], [5.061, 9.114, 11.97], [8.739, 0.855, 9.521], [0.098, 9.221, 14.388], [4.376, 4.826, 8.054], [3.31, 6.722, 11.626], [7.415, 2.419, 14.504], [4.78, 10.427, 12.863], [0.836, 4.512, 9.464], [0.984, 4.418, 7.81], [3.097, 0.672, 10.379], [5.106, 6.624, 17.255], [9.368, 2.627, 7.304], [8.5, 4.597, 11.732], [7.318, 6.586, 5.149], [1.026, 5.926, 5.553], [5.529, 4.662, 5.694], [0.823, 4.896, 14.47], [3.847, 6.455, 21.131], [6.334, 1.208, 22.89], [3.847, 9.954, 21.132], [1.59, 3.135, 18.888], [6.377, 6.455, 20.933], [1.13, 6.451, 20.954], [8.407, 3.292, 17.547], [6.333, 4.706, 22.887], [3.535, 1.201, 22.951], [4.831, 9.81, 17.294], [8.774, 8.202, 22.953], [1.089, 4.701, 22.91], [6.334, 8.211, 22.883], [9.104, 2.948, 21.138], [0.061, 1.022, 19.178], [6.609, 9.944, 18.802], [1.547, 10.068, 18.861], [5.244, 8.195, 19.259], [1.814, 1.999, 12.036], [8.388, 6.313, 17.617], [6.376, 9.962, 20.929], [2.386, 6.452, 22.534], [7.138, 0.921, 12.193], [1.48, 6.485, 18.896], [1.095, 8.25, 15.917], [10.221, 1.2, 21.433], [9.463, 1.628, 17.504], [7.627, 9.953, 22.518], [1.535, 9.936, 16.94], [1.131, 9.953, 20.952], [3.673, 5.218, 12.315], [5.535, 2.928, 17.282], [2.386, 2.95, 22.533], [7.844, 1.1, 18.713], [10.218, 4.699, 21.436], [7.765, 8.328, 18.92], [7.627, 6.452, 22.52], [2.386, 9.952, 22.534], [9.103, 9.95, 21.136], [0.491, 2.899, 17.331], [3.194, 2.579, 15.991], [6.378, 2.951, 20.93], [4.26, 1.513, 17.28], [7.063, 9.953, 16.656], [5.293, 1.188, 19.218], [7.626, 2.949, 22.519], [3.534, 8.202, 22.95], [4.965, 4.704, 21.414], [6.671, 3.016, 18.868], [6.501, 6.355, 18.841], [1.131, 2.946, 20.951], [3.849, 2.953, 21.134], [0.29, 8.162, 12.629], [5.865, 1.569, 13.531], [2.68, 4.943, 15.788], [4.964, 8.206, 21.412], [4.966, 1.204, 21.413], [10.498, 4.784, 19.247], [1.09, 8.203, 22.91], [8.773, 4.699, 22.951], [7.735, 4.734, 19.416], [10.22, 8.202, 21.435], [5.324, 4.719, 19.343], [2.542, 4.827, 18.716], [0.016, 8.226, 19.262], [1.09, 1.204, 22.91], [8.776, 1.198, 22.952], [9.57, 8.997, 16.678], [9.104, 6.452, 21.141], [3.533, 4.704, 22.948], [9.466, 1.193, 15.435], [9.024, 4.803, 18.244], [9.742, 3.838, 14.937], [2.666, 1.352, 18.654], [7.912, 9.748, 14.038], [5.286, 0.698, 15.488], [2.88, 3.643, 15.268], [9.223, 7.87, 17.991], [9.148, 9.886, 15.204], [4.084, 6.156, 15.835], [2.644, 8.197, 18.772], [2.375, 3.599, 13.983], [2.261, 3.686, 11.997], [0.504, 6.769, 17.168], [1.766, 7.049, 11.85], [3.127, 7.671, 16.156], [5.821, 10.238, 16.279], [4.141, 8.108, 17.74], [9.209, 9.837, 11.72], [0.787, 6.853, 14.323], [5.055, 5.626, 14.509]]}, "structure_after_r2SCAN": {"cell_angstrom": [10.5, 10.5, 28.0], "elements": "Si Si Si O O Si O Si O O O O O Si O Si O Si O O O Si O O Si O O O O O Si Si Si O Si Si O Si O O O O Si O Si O O O O O Si Si O O O Si Si O O O Si O O Si O O O O O O O O Hf O O O Hf O O O O O O O O O O O Hf Hf O O O O Hf O Hf Hf Hf Hf Hf O O O O Hf O Hf O Hf Hf O O O O Hf O O Hf O Hf Hf Hf O O Hf Hf O Hf Hf O O O O Hf O O O O O O O O O Al O O O O B Al Al Al O O Al O O O B Al O O O", "tags": "10000010011110101010001000001111110011000001101000111111111011110110100012221221221222211111122111212121121212221121112221122111221221211122122111111111111111111111", "positions_angstrom": [[5.235, 5.084, 12.947], [4.351, 6.326, 8.63], [2.448, 8.462, 7.781], [2.838, 4.144, 5.941], [7.627, 9.33, 5.083], [5.653, 1.527, 7.53], [5.208, 0.729, 8.823], [7.677, 0.293, 5.778], [6.146, 0.677, 6.211], [0.621, 4.539, 12.413], [6.4, 5.876, 12.099], [3.858, 6.52, 10.136], [6.712, 8.885, 11.862], [7.079, 5.138, 5.883], [9.014, 7.146, 12.18], [1.261, 4.443, 6.191], [2.214, 4.246, 10.256], [0.442, 7.311, 6.132], [4.677, 9.186, 10.366], [1.574, 8.473, 6.398], [0.241, 3.421, 5.39], [9.214, 2.897, 5.706], [9.569, 2.47, 12.7], [8.537, 1.519, 5.047], [8.112, 7.9, 5.713], [5.745, 7.101, 8.472], [7.882, 7.853, 7.334], [10.353, 6.924, 7.582], [10.267, 3.487, 10.139], [1.503, 9.83, 12.193], [0.15, 7.445, 9.072], [9.727, 10.235, 10.121], [9.031, 2.648, 14.24], [0.244, 6.022, 9.835], [7.291, 6.694, 8.323], [4.309, 4.074, 6.619], [5.232, 3.455, 12.847], [7.932, 6.145, 11.465], [3.362, 9.729, 8.129], [4.557, 2.524, 6.932], [8.149, 4.062, 5.322], [8.451, 0.153, 7.195], [8.473, 1.536, 8.064], [9.686, 8.669, 9.6], [4.059, 10.33, 9.442], [7.405, 5.312, 7.475], [1.536, 8.266, 9.094], [3.285, 7.091, 7.695], [7.002, 2.208, 8.134], [9.685, 7.836, 5.279], [7.71, 10.094, 12.289], [9.83, 3.725, 11.679], [7.85, 6.491, 9.847], [4.257, 7.832, 12.456], [0.64, 0.464, 10.125], [1.79, 0.647, 11.284], [5.086, 9.147, 11.934], [8.78, 0.876, 9.51], [-0.135, 9.314, 14.29], [4.376, 4.826, 8.054], [3.305, 6.805, 11.604], [7.449, 2.603, 14.294], [4.842, 10.472, 12.819], [0.864, 4.529, 9.437], [0.984, 4.418, 7.81], [3.13, 0.705, 10.379], [5.261, 6.863, 17.05], [9.368, 2.627, 7.304], [8.525, 4.641, 11.695], [7.318, 6.586, 5.149], [1.026, 5.926, 5.553], [5.529, 4.662, 5.694], [0.846, 5.07, 14.336], [4.1, 6.711, 20.919], [6.587, 1.465, 22.678], [4.1, 10.21, 20.921], [1.824, 3.4, 18.649], [6.629, 6.711, 20.722], [1.382, 6.707, 20.743], [8.67, 3.495, 17.418], [6.586, 4.962, 22.676], [3.788, 1.457, 22.739], [5.084, 10.01, 17.105], [9.027, 8.459, 22.742], [1.342, 4.958, 22.699], [6.587, 8.467, 22.672], [9.356, 3.204, 20.927], [0.316, 1.301, 19.004], [6.844, 10.15, 18.616], [1.815, 10.357, 18.664], [5.457, 8.427, 19.056], [1.859, 2.069, 12.018], [8.572, 6.554, 17.433], [6.629, 10.218, 20.718], [2.639, 6.708, 22.322], [7.124, 1.047, 11.877], [1.695, 6.772, 18.689], [1.121, 8.558, 15.727], [10.474, 1.456, 21.222], [9.717, 1.823, 17.318], [7.88, 10.209, 22.306], [1.691, 10.218, 16.749], [1.384, 10.209, 20.741], [3.643, 5.306, 12.314], [5.82, 3.15, 17.057], [2.638, 3.206, 22.322], [8.076, 1.282, 18.478], [10.471, 4.956, 21.224], [7.982, 8.553, 18.756], [7.88, 6.709, 22.309], [2.638, 10.208, 22.323], [9.356, 10.207, 20.925], [0.716, 3.134, 17.105], [3.34, 2.909, 16.014], [6.631, 3.207, 20.719], [4.514, 1.773, 17.097], [7.279, 10.124, 16.37], [5.538, 1.434, 19.012], [7.879, 3.205, 22.308], [3.787, 8.458, 22.738], [5.218, 4.96, 21.203], [6.927, 3.241, 18.658], [6.702, 6.583, 18.618], [1.384, 3.202, 20.74], [4.102, 3.209, 20.923], [0.245, 8.26, 12.553], [5.957, 1.666, 13.325], [2.705, 5.21, 15.633], [5.217, 8.462, 21.2], [5.219, 1.46, 21.202], [10.721, 5.042, 19.032], [1.343, 8.46, 22.699], [9.026, 4.955, 22.74], [7.949, 4.979, 19.23], [10.472, 8.458, 21.224], [5.541, 4.954, 19.121], [2.75, 5.112, 18.496], [0.231, 8.46, 19.117], [1.343, 1.46, 22.699], [9.029, 1.455, 22.741], [9.717, 9.36, 16.644], [9.357, 6.708, 20.93], [3.786, 4.96, 22.737], [9.486, 1.38, 15.304], [9.23, 5.046, 18.058], [9.751, 4.021, 14.795], [2.918, 1.604, 18.488], [7.787, 10.112, 13.892], [5.444, 0.912, 15.323], [2.929, 3.885, 15.206], [9.458, 8.089, 17.845], [8.948, 10.078, 15.178], [4.151, 6.367, 15.692], [2.866, 8.484, 18.612], [2.372, 3.697, 13.963], [2.31, 3.754, 11.958], [0.584, 7.117, 17.039], [1.764, 7.16, 11.781], [3.22, 7.893, 16.031], [6.006, 10.432, 16.063], [4.325, 8.341, 17.541], [9.227, 9.902, 11.675], [0.854, 7.04, 14.23], [5.124, 5.674, 14.442]]}, "run_times": ["melt and quench of 2 cells with the learned potential PET-MAD, 64 runs (164 atoms): 2,180 to 7,327 s each on 4 vCPUs (AMD EPYC, Intel Xeon).", "r²SCAN relaxation, 128 runs (164 atoms): 112 to 1,046 s each on 16 vCPUs (AMD EPYC, Intel Xeon).", "HSE06 single point, 4 runs (164 atoms): 366 to 703 s each on 16 vCPUs (AMD EPYC)."]}